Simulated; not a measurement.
{"formula": "MgZnHfO4", "space_group": "Imma", "property": "Bader charges", "method": {"name": "r²SCAN, with Bader's analysis of the density", "program": "our DFT code", "known_error": "In our tests on over 100 crystals, our DFT code's and VASP's mean charges of an element differed by 0.01 e in the median, and by about 0.3 e at most, in perchlorates, where our DFT code's match a calculation with all the electrons."}, "notes": ["Sites are numbered by element in the order of the structure's list, and are given only where an element's atoms differ by 0.05 e or more.", "A Bader charge is not an oxidation state: in a salt it's usually smaller, and in an alloy it also counts how the atoms share the space.", "Our own script averages the atoms' charges, and gives any maximum of the density on a bond between two like atoms of a non-metal or metalloid to those atoms.", "The values leave out spin–orbit coupling.", "The remaining notes are on the crystal's structure and ground state.", "The gap in r²SCAN is typically 20 to 30% too narrow, by our tests."], "structure": {"cell": {"a": 6.004, "b": 6.265, "c": 8.649}, "sites": [["Mg", "4c", 0.25, 0.25, 0.25], ["Zn", "4e", 0, 0.25, 0.6385], ["Hf", "4a", 0, 0, 0], ["O", "8h", 0, 0.0181, 0.2378], ["O", "8i", 0.2317, 0.25, 0.0043]], "relaxed_in": "r²SCAN", "starting_structure": "a calculated one from the Alexandria database"}, "values": {"mean_charges_e": {"Mg": 1.75, "Zn": 1.34, "Hf": 2.66, "O": -1.44}, "charges_of_unlike_sites_e": {"O1": -1.46, "O2": -1.41}, "mean_basin_volumes_Å3": {"Mg": 4.6, "Zn": 11.1, "Hf": 9.7, "O": 14.0}}, "ground_state": {"method": "r²SCAN", "program": "our DFT code", "energy_above_hull_meV_per_atom": 59, "magnetic_order": "none"}, "run_times": {"this_property": ["Our DFT code, r²SCAN single point with Bader charges (14 atoms, 6×6×6 k-mesh): 20 s on 4 vCPUs (AMD EPYC)."]}}